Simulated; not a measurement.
{"material": "amorphous Zr₀.₈Si₀.₂O₁.₇₁N₀.₁₉ on 4H-SiC", "family": "amorphous insulators on GaN and silicon carbide", "design": {"channel": "4H-SiC", "host": "Zr", "guest": "Si", "share": 0.2, "nitrogen": 0.1}, "what": "one cell of amorphous Zr₀.₈Si₀.₂O₁.₇₁N₀.₁₉", "formula": "Zr28N6O61Si7", "method": "Quenched from the melt with the learned potential PET-MAD, which also gave the vibrations, and relaxed with its cell in r²SCAN (our DFT code). The gap with vibrations is from one snapshot, so its difference from the gap at rest is noisy. A gap is at Γ. It passes over one filled level for every 20 anions, and up to as many empty ones that are spread over fewer than ten atoms. The optical permittivity is from r²SCAN in VASP.", "check_against_measurements": {"summary": "Barriers for holes were compared with 18 photoemission values from three groups, mostly of simple oxides on GaN. A change of insulator within one group's values was 0.63 eV off, against 1.03 eV for predicting no change, but among the metal oxides alone it was hardly better than predicting no change. Barriers for electrons failed the same check (1.6 eV off, no better than no change), and oxynitrides, the interface's own dipole and the other properties are unchecked.", "properties": {"barrier for holes": {"bar": "missed, with an error in a change of 0.63 eV, where 0.5 was allowed and predicting no change gives 1.03", "least_change_taken_as_resolved": "0.65 eV"}}, "failed": {"barrier for electrons": "an error in a change of 1.63 eV, against a bar of 0.50 and 1.60 for predicting no change"}}, "known_limit": "Against 12 measured cases on GaN and SiC, ten of this method's conduction edges were within about 0.8 eV, as often high as low. MgO's was about 3 eV too low, and that of an oxide of Al and Ti 1.5 eV too high. So a change in the barrier for electrons between insulators was no better than predicting none.", "caveats": ["By our own rule, a cell is partly crystallised if its cations' strongest Bragg peak is over half a perfect crystal's. Glassy ones have 0.15 to 0.4 of it, and some lie between.", "The hybrid's gaps of these glasses can miss those of real films by about 2 eV either way. Silica's is 9.9 eV against a measured 8.9 (Afanas'ev and Stesmans, 2000), and MgO's barriers on GaN are 2.3 eV for holes and 0.1 for electrons, against a measured 1.2 and 2.8 (Supardan and colleagues, 2019)."], "quench_ps": 14.1, "partly_crystallised": false, "density_g_cm3": 4.599, "optical_permittivity_zz": 4.078, "gap_ev": {"r2scan": 3.903, "hse06": 4.949, "dielectric_dependent_pbe0": 5.67, "dielectric_dependent_pbe0_with_vibrations": 5.435}, "cations": {"Si": {"anions_around": 4.0, "median_bond_angstrom": 1.648}, "Zr": {"anions_around": 6.143, "median_bond_angstrom": 2.12}}, "largest_force_left_ev_angstrom": 0.042, "structure_from_learned_potential": {"lattice_angstrom": [[11.181, 0.0, 0.0], [0.0, 11.181, 0.0], [0.0, 0.0, 11.181]], "sites_fractional": [["Si", 0.4311, 0.2905, 0.7634], ["Zr", 0.0644, 0.6809, 0.2721], ["O", 0.7936, 0.4199, 0.5488], ["O", 0.5793, 0.4875, 0.5981], ["Zr", 0.0009, 0.748, 0.5713], ["O", 0.0864, 0.8276, 0.7226], ["O", 0.0034, 0.3412, 0.685], ["Zr", 0.6483, 0.8817, 0.1135], ["O", 0.5064, 0.6185, 0.3067], ["O", 0.6594, 0.8379, 0.9105], ["Si", 0.1876, 0.046, 0.0777], ["N", 0.8911, 0.3409, 0.1623], ["O", 0.6388, 0.88, 0.3083], ["Zr", 0.981, 0.4389, 0.5258], ["Zr", 0.3914, 0.0583, 0.845], ["Zr", 0.6556, 0.6529, 0.9288], ["Zr", 0.4047, 0.6978, 0.1914], ["O", 0.7043, 0.6699, 0.4836], ["O", 0.2338, 0.9793, 0.7907], ["O", 0.4224, 0.8821, 0.7716], ["Zr", 0.6515, 0.0182, 0.4472], ["O", 0.9351, 0.5887, 0.6233], ["O", 0.734, 0.2475, 0.9406], ["O", 0.1679, 0.4414, 0.5635], ["O", 0.3452, 0.4432, 0.3975], ["O", 0.094, 0.9754, 0.9922], ["O", 0.6956, 0.479, 0.0359], ["N", 0.438, 0.2772, 0.9151], ["Si", 0.4024, 0.9747, 0.2357], ["O", 0.9714, 0.5933, 0.1579], ["Zr", 0.7525, 0.0754, 0.8745], ["Zr", 0.4549, 0.5693, 0.7006], ["N", 0.3552, 0.1746, 0.6992], ["Zr", 0.5926, 0.8755, 0.7387], ["Zr", 0.928, 0.9374, 0.2774], ["O", 0.1755, 0.7271, 0.5443], ["O", 0.5506, 0.1255, 0.559], ["O", 0.3563, 0.4055, 0.7101], ["N", 0.9005, 0.9285, 0.8622], ["Zr", 0.0622, 0.0188, 0.7894], ["Zr", 0.9431, 0.1117, 0.5061], ["O", 0.0938, 0.1292, 0.6265], ["O", 0.5721, 0.0476, 0.8351], ["O", 0.9744, 0.2807, 0.4329], ["Zr", 0.299, 0.2872, 0.044], ["O", 0.2704, 0.2326, 0.4577], ["O", 0.237, 0.4453, 0.0054], ["O", 0.5801, 0.8865, 0.5477], ["O", 0.5725, 0.716, 0.0883], ["O", 0.0537, 0.5706, 0.4187], ["Zr", 0.6414, 0.3082, 0.5481], ["O", 0.963, 0.3985, 0.9134], ["Zr", 0.0157, 0.2415, 0.2515], ["Zr", 0.7437, 0.5809, 0.6353], ["O", 0.5028, 0.5345, 0.8822], ["O", 0.8834, 0.1038, 0.202], ["Zr", 0.6168, 0.3853, 0.9009], ["O", 0.8225, 0.7681, 0.6777], ["O", 0.0375, 0.0677, 0.3597], ["Zr", 0.3783, 0.0947, 0.518], ["O", 0.3205, 0.7036, 0.0349], ["O", 0.9497, 0.9589, 0.6274], ["O", 0.9291, 0.1653, 0.8294], ["O", 0.4047, 0.8413, 0.2989], ["O", 0.5752, 0.3007, 0.728], ["O", 0.4851, 0.9641, 0.1169], ["O", 0.2611, 0.9899, 0.1921], ["Si", 0.0022, 0.2942, 0.8244], ["Zr", 0.959, 0.8074, 0.0067], ["Zr", 0.2635, 0.8251, 0.6789], ["O", 0.9761, 0.7943, 0.3951], ["O", 0.0511, 0.8362, 0.176], ["O", 0.136, 0.1782, 0.1165], ["O", 0.7397, 0.9891, 0.7027], ["O", 0.2969, 0.6558, 0.7652], ["N", 0.3716, 0.2777, 0.2211], ["O", 0.8316, 0.6682, 0.9725], ["O", 0.5475, 0.298, 0.399], ["O", 0.2981, 0.0973, 0.9948], ["O", 0.144, 0.2526, 0.8346], ["Zr", 0.2301, 0.6073, 0.9288], ["Si", 0.2839, 0.3272, 0.3391], ["Si", 0.8541, 0.8994, 0.7216], ["Zr", 0.2543, 0.5776, 0.4614], ["O", 0.6102, 0.2172, 0.195], ["O", 0.7229, 0.04, 0.0422], ["O", 0.2435, 0.6475, 0.2868], ["O", 0.7239, 0.5044, 0.8069], ["N", 0.4645, 0.0759, 0.3373], ["O", 0.1544, 0.3555, 0.2834], ["Zr", 0.5598, 0.7391, 0.4241], ["Si", 0.4981, 0.2213, 0.2847], ["O", 0.5982, 0.6898, 0.7355], ["O", 0.83, 0.8558, 0.1404], ["Zr", 0.8806, 0.4881, 0.0454], ["O", 0.4061, 0.6669, 0.5448], ["Zr", 0.1936, 0.2822, 0.6503], ["Zr", 0.7661, 0.2125, 0.1209], ["O", 0.3102, 0.9406, 0.5483], ["O", 0.0765, 0.6865, 0.9481], ["O", 0.7652, 0.1749, 0.5113], ["O", 0.8283, 0.9796, 0.4254]]}, "structure_after_r2scan": {"lattice_angstrom": [[11.357, -0.293, -0.067], [-0.293, 11.164, 0.061], [-0.067, 0.061, 10.861]], "sites_fractional": [["Si", 0.4352, 0.2853, 0.7625], ["Zr", 0.0572, 0.6885, 0.2772], ["O", 0.7924, 0.4221, 0.5453], ["O", 0.5781, 0.4874, 0.5965], ["Zr", 0.0056, 0.7464, 0.5815], ["O", 0.094, 0.813, 0.7407], ["O", 0.0069, 0.3314, 0.6871], ["Zr", 0.642, 0.8856, 0.1056], ["O", 0.4973, 0.617, 0.2968], ["O", 0.6658, 0.8431, 0.9061], ["Si", 0.1861, 0.0422, 0.0811], ["N", 0.9028, 0.341, 0.1518], ["O", 0.6441, 0.8889, 0.2989], ["Zr", 0.9789, 0.4369, 0.5326], ["Zr", 0.3988, 0.0506, 0.8581], ["Zr", 0.6538, 0.6547, 0.9254], ["Zr", 0.3928, 0.69, 0.1783], ["O", 0.6989, 0.6728, 0.4754], ["O", 0.2406, 0.9747, 0.7942], ["O", 0.4245, 0.876, 0.7835], ["Zr", 0.6528, 0.0235, 0.4444], ["O", 0.9362, 0.5853, 0.631], ["O", 0.742, 0.2495, 0.9308], ["O", 0.1689, 0.4425, 0.5688], ["O", 0.3427, 0.45, 0.3976], ["O", 0.0968, 0.9649, 0.991], ["O", 0.7067, 0.4742, 0.0409], ["N", 0.4426, 0.2759, 0.919], ["Si", 0.4064, 0.9744, 0.2219], ["O", 0.9399, 0.5998, 0.1847], ["Zr", 0.7621, 0.0776, 0.8712], ["Zr", 0.4555, 0.5671, 0.6993], ["N", 0.3578, 0.167, 0.7008], ["Zr", 0.5894, 0.8812, 0.735], ["Zr", 0.9085, 0.933, 0.2864], ["O", 0.1771, 0.7318, 0.5416], ["O", 0.5532, 0.1234, 0.559], ["O", 0.3623, 0.3978, 0.7065], ["N", 0.9015, 0.9264, 0.864], ["Zr", 0.07, 0.0104, 0.7939], ["Zr", 0.9399, 0.1105, 0.5126], ["O", 0.0951, 0.1269, 0.6357], ["O", 0.579, 0.0495, 0.8278], ["O", 0.9773, 0.2792, 0.4361], ["Zr", 0.2975, 0.2916, 0.0349], ["O", 0.2728, 0.2329, 0.4585], ["O", 0.2539, 0.4588, 0.0129], ["O", 0.5756, 0.8862, 0.5416], ["O", 0.5622, 0.7185, 0.0781], ["O", 0.0553, 0.5678, 0.4218], ["Zr", 0.6416, 0.3087, 0.5463], ["O", 0.9843, 0.4094, 0.9135], ["Zr", 0.0152, 0.24, 0.2513], ["Zr", 0.7431, 0.5825, 0.6307], ["O", 0.5108, 0.5289, 0.882], ["O", 0.8601, 0.1096, 0.2264], ["Zr", 0.6216, 0.3826, 0.9068], ["O", 0.8246, 0.7612, 0.6772], ["O", 0.0281, 0.0636, 0.3652], ["Zr", 0.382, 0.0958, 0.5152], ["O", 0.3058, 0.7169, 0.0188], ["O", 0.9611, 0.9462, 0.6307], ["O", 0.9465, 0.1631, 0.8474], ["O", 0.4137, 0.838, 0.2812], ["O", 0.5767, 0.2993, 0.7278], ["O", 0.481, 0.9726, 0.0935], ["O", 0.2641, 0.9836, 0.1918], ["Si", 0.0164, 0.2962, 0.8341], ["Zr", 0.9526, 0.8081, 0.0115], ["Zr", 0.2681, 0.8218, 0.6846], ["O", 0.9673, 0.7916, 0.403], ["O", 0.0377, 0.8465, 0.1841], ["O", 0.1286, 0.1662, 0.1214], ["O", 0.7489, 0.9868, 0.6951], ["O", 0.294, 0.6448, 0.7617], ["N", 0.369, 0.2812, 0.2169], ["O", 0.8264, 0.6721, 0.9697], ["O", 0.544, 0.2998, 0.3955], ["O", 0.291, 0.102, 0.9937], ["O", 0.1589, 0.2696, 0.8446], ["Zr", 0.2088, 0.606, 0.9259], ["Si", 0.2858, 0.3297, 0.3367], ["Si", 0.8542, 0.8943, 0.721], ["Zr", 0.2497, 0.5791, 0.4591], ["O", 0.6031, 0.2384, 0.1767], ["O", 0.7251, 0.0464, 0.0419], ["O", 0.2353, 0.6507, 0.2797], ["O", 0.7253, 0.5085, 0.8059], ["N", 0.4686, 0.0777, 0.3256], ["O", 0.1573, 0.3534, 0.2801], ["Zr", 0.5556, 0.7358, 0.4177], ["Si", 0.4967, 0.2266, 0.2734], ["O", 0.5973, 0.6934, 0.733], ["O", 0.8223, 0.8584, 0.1336], ["Zr", 0.8905, 0.501, 0.0402], ["O", 0.4077, 0.6674, 0.5407], ["Zr", 0.2002, 0.2819, 0.6489], ["Zr", 0.7654, 0.2198, 0.1224], ["O", 0.3153, 0.9393, 0.5486], ["O", 0.0546, 0.6615, 0.98], ["O", 0.764, 0.1775, 0.5064], ["O", 0.8232, 0.9734, 0.4437]]}, "run_times": ["r²SCAN and HSE06 on the channel's crystal in our DFT code (8 atoms): 8 s on 16 vCPUs (Intel Xeon).", "melt, quench and vibrations of the glass with PET-MAD, 6 runs (102 atoms): 1,343 to 1,429 s each on 4 vCPUs (AMD EPYC).", "r²SCAN relaxation of the glass in our DFT code, 6 runs (102 atoms): 193 to 798 s each on 16 vCPUs (AMD EPYC, Intel Xeon).", "levels of the glass in our DFT code, once with HSE06 and twice with dielectric-dependent PBE0, 6 runs (102 atoms): 221 to 523 s each on 16 vCPUs (AMD EPYC, Intel Xeon).", "melt and quench of the insulator on the channel with PET-MAD, 10 runs (281 atoms): 931 to 1,054 s each on 16 vCPUs (AMD EPYC, Intel Xeon).", "r²SCAN relaxation of the stack in our DFT code, 10 runs (377 atoms): 190 to 599 s each on 16 vCPUs (Intel Xeon)."]}